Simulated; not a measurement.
{"formula": "CdGaON", "space_group": "Pca2_1", "property": "point defect", "of": {"defect": "C on O's site"}, "method": {"name": "r²SCAN supercell at one k-point, searched from several starting structures in PBEsol, relaxed in VASP, given its energies by single points in our DFT code, corrected for its size, and set against HSE06's band edges", "program": "VASP 6.6.1 for the supercells' structures, with our DFT code for their energies, our DFT code for the band edges and the permittivity, and pydefect 0.10.1 for the correction", "known_error": "Twenty-four acceptors' levels were 0.26 eV from measured ones on average, and mostly too deep; formation energies were 0.5 eV off for Schottky and Frenkel pairs, nearly all in halides, and a like calculation of neutral oxygen vacancies was 0.8 eV off. All those tests but the oxygen vacancies' had VASP's energies for the supercells, and not our DFT code's. The cells weren't relaxed again in our DFT code, which would usually change the energies only slightly."}, "notes": ["Charges from +4 to −2 were calculated, in a supercell of 64 atoms whose images lie 10.5 Å apart. There, at one mean-value k-point, away from Γ, VASP relaxed 27 defect structures with PBEsol, and then, with r²SCAN, the best at each charge that the defect held. A relaxation stops, often at its first step in the second functional, once it is predicted to gain under 4 meV more in the first or 8 meV in the second, and that gain is counted. One that runs out of steps may have up to 50 meV left. The size correction (after Kumagai and Oba) uses a static permittivity of 10.1 to 12.8 by axis.", "The remaining notes are on the crystal's structure and ground state.", "The gap of an oxide of Zn, Cd, In or tetravalent Sn in r²SCAN is often half the real one."], "caution": "Some of these results are doubtful; see the notes after them.", "values": {"host_band_gap_eV": 1.65, "stable_charges": null, "transition_levels": [{"charges": "+4/+2", "above_valence_band_eV": 0.4, "below_conduction_band_eV": 1.25}, {"charges": "+2/-1", "above_valence_band_eV": null, "below_conduction_band_eV": null}], "formation_energy_with_fermi_level_at_valence_band_top_eV": {"+4": null, "+3": 1.39, "+2": 1.64, "0": 4.76, "-1": 6.24, "-2": 8.35}, "formation_energy_with_fermi_level_in_mid_gap_eV": 3.29, "growth_for_these_energies": {"chemical_potentials_from_elements_at_0_K_eV": {"C": -0.08, "O": -2.61}, "in_equilibrium_with": ["the phases into which the crystal would decompose, in its place", "elemental Cd", "solid GaN from the Materials Project", "solid Ga₂O₃ from the Materials Project", "solid CdCN₂ from the Materials Project"]}, "unpaired_electrons": {"+4": null, "+2": 0, "-1": 1}}, "structure": {"cell": {"a": 5.803, "b": 6.92, "c": 5.347}, "sites": [["Cd", "4a", 0.0711, 0.1448, 0], ["Ga", "4a", 0.0909, 0.6051, 0.0097], ["O", "4a", 0.0479, 0.1516, 0.4268], ["N", "4a", 0.1042, 0.5937, 0.3694]], "relaxed_in": "r²SCAN", "starting_structure": "a calculated one from the Open Quantum Materials Database"}, "ground_state": {"method": "r²SCAN", "program": "our DFT code", "energy_above_hull_meV_per_atom": 51, "magnetic_order": "none"}, "notes_on_the_results": {"notes": ["Aligned by the mean electrostatic potential, HSE06's valence-band top lies 0.55 eV below r²SCAN's, and its conduction-band bottom 0.23 eV above r²SCAN's, whose gap is 0.87 eV with the supercell's settings. Unless it is said below, a deep level stays put while those edges move, so its depth changes by that edge's shift.", "The formation energies and levels are from single points in our DFT code with r²SCAN, at the same k-point, on the structures that VASP relaxed: the perfect cell's and the defect's at charges of +4, +3, +2, +1, 0, −1 and −2. The elements' energies are our DFT code's too, as the chemical potentials are. The structures, the spins, the orbitals that decide which states count, the trapped electron's binding and the relaxation that follows a capture are VASP's. So are r²SCAN's own gap and band edges above.", "The level (+4/+2) takes more than one electron at once (negative U), and there the charge +3 lies 0.15 eV higher. The level (+2/−1) is where those two charges cross, but the charge +1 may be stable between them, since the search for a trapped electron found only one that has at most a quarter of its orbital on any one atom, and whose depth this method can't give. Whatever that state's energy, the charges +2 and 0 cross 1.56 eV above the valence-band top and 0.09 eV below the conduction-band bottom. The charge of −1 may not be stable at all, since the state at a charge of +1 may lie lower.", "At a charge of −1, with one unpaired electron and 47% of the atoms' spin on one C, it has 1 Ga at 1.94 Å and 3 Cd at 2.15 to 2.34 Å, where O had 1 Ga at 1.92 Å and 3 Cd at 2.20 to 2.29 Å. At a charge of +2, it has 1 N at 1.17 Å and 1 Ga at 2.00 Å, where O had 1 Ga at 1.92 Å and 3 Cd at 2.20 to 2.29 Å (of which 3 Cd are now 3.41 to 4.31 Å away), and lies 2.4 Å off the site. At a charge of +4, it has 1 N at 1.18 Å, where O had 1 Ga at 1.92 Å and 3 Cd at 2.20 to 2.29 Å (of which 3 Cd are now 3.30 to 4.25 Å away and 1 Ga is now 2.15 Å away), and lies 1.9 Å off the site, and one Ga atom has moved 0.9 Å off its site.", "By these energies the crystal can't form from N₂ and O₂ at 1000 K and 1 bar (−1.03 eV for N and −1.10 eV for O), so, of the growths that its competing phases allow, the one that needs the least of those gases is taken, whether or not it is the best. These energies put the crystal 48 meV per atom above its competing phases of other formulas, so it is taken as level with them, which narrows the chemical potentials' range or fixes them.", "Where this defect's charge is +4, +3 or +2, an atom has left its site, or a carrier lies some way off, so the defect has no clear centre. The size correction's point charge is then put at whichever of several places, among the defect's parts, makes the correction largest. One point charge describes so extended a defect only roughly, so those energies and their levels are less sure.", "These further numbers aren't settled. A state at a charge of +1 isn't counted, since a carrier might trap itself more deeply. At a charge of +1 the search for a trapped electron found one that is bound by 0.26 eV, but only 23% of it lies on its leading atom. The distortion that traps the electron costs 0.59 eV, so that its light would peak at 0.80 eV.", "The size correction reaches 2.8 eV, so the energy at a charge of +4 and +3 is less sure. The level (+4/+2) lies inside r²SCAN's own valence band, and would leave the gap if it moved with that edge to HSE06's. No charge more positive than +4 was calculated, though it may reach one, so a level may be missing, and the formation energy too high. At a charge of +2 it has moved so far that it is really an interstitial beside a vacancy. Only the nearest neighbours are listed, so longer bonds may be left out.", "With two or more holes, this defect may have a lower structure than the search found, since the atoms around it can then bond or move in more ways than were tried. So the values that this is likeliest to change aren't given, and the others are for the structures that were found."]}, "run_times": {"this_property": ["Our DFT code, r²SCAN single point (16 atoms, 48 k-points): 13 s on 4 vCPUs (Intel Xeon 6975P-C).", "Our DFT code, HSE06 single point (16 atoms, 90 k-points): 99 s on 16 vCPUs (AMD EPYC).", "Our DFT code, r²SCAN single point with band energies (16 atoms, 108 k-points, bands at 4 k-points): 3 s on one H100 GPU.", "Our DFT code, r²SCAN DFPT Γ-point phonons, permittivity and Born charges with their ground state (16 atoms, 120 k-points, 1,188-point k-mesh for the density and further k-points of its own for the field's response): 8.2 min on 16 vCPUs (AMD EPYC).", "pydefect, finite-size charge corrections, 33 runs: 2 to 3 s each on 4 vCPUs, summing to 75 s.", "Our DFT code, r²SCAN single point, 8 runs (64 atoms, 1 k-point): from 22 s to 2.2 min (spin-polarised, charged cell) on 4 vCPUs (Intel Xeon), summing to 10 min.", "Its runs, timed or not, include those on the perfect crystal, and any on an element, but not those behind its hull of competing phases."]}}